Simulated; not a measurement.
{"formula": "MnTeCl6", "space_group": "C2/m", "property": "Bader charges", "method": {"name": "r²SCAN+U+rVV10 (U = 1.7 eV on Mn), with Bader's analysis of the density", "program": "our DFT code", "known_error": "In our tests on over 100 crystals, our DFT code's and VASP's mean charges of an element differed by 0.01 e in the median, and by about 0.3 e at most, in perchlorates, where our DFT code's match a calculation with all the electrons."}, "notes": ["A Bader charge is not an oxidation state: in a salt it's usually smaller, and in an alloy it also counts how the atoms share the space.", "Our own script averages the atoms' charges, and gives any maximum of the density on a bond between two like atoms of a non-metal or metalloid to those atoms.", "The values leave out spin–orbit coupling.", "The remaining notes are on the crystal's structure and ground state.", "In our tests on five chlorides and bromides, the gap in r²SCAN with a U was up to 1.5 eV too narrow.", "With spin–orbit coupling a gap in r²SCAN+U+rVV10 is usually too narrow, so it needn't be nearer the real one than the gap without.", "r²SCAN+U+rVV10 can choose the wrong magnetic order, or give one to a crystal that really has none."], "structure": {"cell": {"a": 6.245, "b": 10.799, "c": 6.527, "beta": 85.46}, "sites": [["Mn", "2a", 0, 0, 0], ["Te", "2c", 0, 0, 0.5], ["Cl", "4i", 0.3173, 0, 0.2258], ["Cl", "8j", 0.1583, 0.1582, 0.7389]], "relaxed_in": "r²SCAN+U+rVV10 (U = 1.7 eV on Mn)", "starting_structure": "a calculated one from the Alexandria database"}, "values": {"mean_charges_e": {"Mn": 1.44, "Te": 1.81, "Cl": -0.54}, "mean_basin_volumes_Å3": {"Mn": 11.5, "Te": 17.4, "Cl": 31.3}}, "ground_state": {"method": "r²SCAN+U+rVV10", "program": "our DFT code", "energy_above_hull_meV_per_atom": 87, "magnetic_order": "antiferromagnetic"}, "run_times": {"this_property": ["Our DFT code, r²SCAN+U+rVV10 single point with Bader charges (16 atoms, 96 k-points, spin-polarised): 42 s on 16 vCPUs (Intel Xeon)."]}}